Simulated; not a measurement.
{"formula": "CaGa2Se4", "space_group": "Fddd", "property": "point defect", "of": {"defect": "La on Ca's site", "site": ["Ca", "8a", 0.125, 0.125, 0.125]}, "method": {"name": "HSE06 supercell at one k-point, with the atoms held where r²SCAN left them after a search in PBEsol, and corrected for its size", "program": "VASP 6.6.1, with our DFT code for the band gap and the permittivities, and pydefect 0.10.1 for the correction"}, "notes": ["VASP then ran HSE06 on five of the defect's structures and on the perfect cell, with the atoms held. Those are the states that were stable in r²SCAN or might become so, with any other spin that lay lowest in PBEsol but that neither of the two could hold, and the hybrid hasn't tested any other charge. The valence-band top is the perfect cell's highest level, moved by r²SCAN's step from its k-point to the true top, and the gap of 3.0 eV is HSE06's by our DFT code.", "Where La has a partly filled d or f shell, its levels are less sure, since its structures and spins come from semilocal functionals, and a hybrid too can misplace such a shell.", "This La has its usual valence at a charge of +1, so at −1 the last electrons may be trapped on the host's atoms beside it. Only the nearest neighbours are listed, so longer bonds may be left out.", "The remaining notes are on the crystal's structure and ground state.", "The gap in r²SCAN is typically 20 to 30% too narrow, by our tests."], "caution": "Some of these results are doubtful; see the notes after them.", "structure": {"origin_choice": 2, "cell": {"a": 12.737, "b": 21.107, "c": 21.213}, "sites": [["Ca", "8a", 0.125, 0.125, 0.125], ["Ca", "8b", 0.125, 0.125, 0.625], ["Ca", "16g", 0.125, 0.125, 0.3729], ["Ga", "32h", 0.0848, 0.3044, 0.2497], ["Ga", "32h", 0.1237, 0.2612, 0.7506], ["Se", "32h", 0.0021, 0.0932, 0.2486], ["Se", "32h", 0.016, 0.083, 0.7514], ["Se", "32h", -0.0016, 0.2502, 0.1631], ["Se", "32h", 0.0016, 0.2501, 0.6636]], "relaxed_in": "r²SCAN", "starting_structure": "a measured one from the Crystallography Open Database"}, "values": {"host_band_gap_eV": 3.03, "stable_charges": null, "transition_levels": [{"charges": "+1/-1", "above_valence_band_eV": null, "below_conduction_band_eV": null}]}, "ground_state": {"method": "r²SCAN", "program": "our DFT code", "energy_above_hull_meV_per_atom": 0, "magnetic_order": "none"}, "notes_on_the_results": {"notes": ["Charges from +1 to −3 were calculated, in a supercell of 56 atoms whose images lie 12.3 Å apart. There, at one mean-value k-point, away from Γ, VASP relaxed 22 defect structures with PBEsol, and then, with r²SCAN, the best at each charge that the defect held. A relaxation stops, often at its first step in the second functional, once it is predicted to gain under 4 meV more in the first or 8 meV in the second, and that gain is counted. One that runs out of steps may have up to 50 meV left. The size correction (after Kumagai and Oba) uses a static permittivity of 9.8 to 12.6 by axis. Of three sites it is on the one that is lowest at a charge of +1, by 0.01 and 0.01 eV in PBEsol. Its other charges were started only there, and on another site its levels may differ.", "The study in r²SCAN has these doubts. At a charge of −3, but for the move of the conduction-band bottom to HSE06's, electrons are bound hardly more deeply than in the perfect crystal, if at all, and may lie on the host. So that charge isn't counted. Whether a charge more negative than −1 is stable isn't known, since that turns on an energy that this method can't give. The hybrid ran only on its structures, so a level beside a charge of −3 isn't settled here either.", "As the Fermi level rises through the gap, the defect's charge seems to go from +1 to −1. (+1/−1) isn't settled: at a charge of 0, the study in r²SCAN, with self-interaction taken out, traps its electron, and the hybrid binds it less than that study does, and by under 0.6 eV if at all, on a structure from that study. Whatever that state's energy, the charges +1 and −1 cross 2.75 eV above the valence-band top and 0.28 eV below the conduction-band bottom, so the donor level is at least that deep. The charge of −1 may not be stable at all, since the state at a charge of 0 may lie lower.", "Counting from the valence-band top, the study from r²SCAN's energies, in the same gap, has (+1/−1) at 2.64 eV; (−1/−3) unsettled at 2.98 eV. Not all of that study's levels are settled.", "At a charge of +1, it has 8 Se at 3.15 to 3.17 Å, where Ca had 8 Se at 3.13 to 3.20 Å. At a charge of −1, it has 8 Se at 3.05 to 3.27 Å, where Ca had 8 Se at 3.13 to 3.20 Å.", "These further numbers aren't settled. A state at a charge of 0 isn't counted, since a carrier is bound less than in r²SCAN with its self-interaction taken out. If it is counted, then by HSE06's own states, at +1, 0, −1 and −3, the metastable (+1/0) lies 0.18 eV below the conduction-band bottom.", "HSE06 often makes so wide a gap too narrow, by a few tenths of an eV or, in the widest, by over 2 eV, so levels may lie further from one edge or both than is given, and one just inside the true gap may be missed.", "The remaining notes are on the crystal's structure and ground state.", "An estimate puts this formula's other structure higher. It rests on a stored DFT result in our DFT code's r²SCAN+rVV10, shifted by a fit to the scale of our DFT code's r²SCAN. Only the shift depends on a structure that a learned potential relaxed."], "on_the_method": {"known_error": "Twenty donors' levels were 0.13 eV from measured ones on average, but the eight deeper than 0.1 eV were 0.3 off and the worst 1.2."}}, "run_times": {"this_property": ["Our DFT code, r²SCAN single point (56 atoms, 2×2×2 k-mesh): 39 s on 4 vCPUs (AMD EPYC).", "Our DFT code, HSE06 single point with band energies (56 atoms, 4 k-points, bands at 3 k-points): 15 min on 32 vCPUs (AMD EPYC).", "Our DFT code, r²SCAN single point with band energies (56 atoms, 3×3×3 k-mesh, bands at 4 k-points): 35 s on 16 vCPUs (AMD EPYC).", "Our DFT code, r²SCAN DFPT Γ-point phonons, permittivity and Born charges with their ground state (56 atoms, 16 k-points, further k-points of its own for the field's response): 9.6 min on 16 vCPUs (AMD EPYC).", "pydefect, finite-size charge corrections, 35 runs: 2 to 3 s each on 4 vCPUs, summing to 84 s.", "Its runs, timed or not, include those on the perfect crystal, and the semilocal search for the defect's structures."]}}